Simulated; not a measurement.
{"formula": "Ag2HgGeTeS3", "space_group": "Cm", "property": "point defect", "of": {"defect": "S vacancy", "site": ["S", "4b", 0.3535, 0.2756, 0.2332]}, "method": {"name": "HSE06 supercell at one k-point, with the atoms held where r²SCAN+rVV10 left them after a search in PBEsol, and corrected for its size", "program": "VASP 6.6.1, with our DFT code for the band gap and the permittivities, and pydefect 0.10.1 for the correction", "known_error": "Seven anion vacancies' levels were 0.5 eV from measured ones on average."}, "notes": ["VASP then ran HSE06 on four of the defect's structures and on the perfect cell, with the atoms held. Those are the states that were stable in r²SCAN or might become so, and the hybrid hasn't tested any other charge. The valence-band top is the perfect cell's highest level, moved by r²SCAN's step from its k-point to the true top, and the gap of 0.8 eV is HSE06's by our DFT code. These values leave out spin–orbit coupling, which hardly changes the ground state's gap.", "Only the nearest neighbours are listed, so longer bonds may be left out.", "The remaining notes are on the crystal's structure and ground state.", "r²SCAN+rVV10 puts Cu's and Ag's filled d levels too high, so such a compound's gap is typically 0.6 to 1.1 eV too narrow, and can close."], "caution": "Some of these results are doubtful; see the notes after them.", "structure": {"cell": {"a": 8.299, "b": 7.956, "c": 7.139, "beta": 124.1}, "sites": [["Ag", "4b", 0, 0.1998, 0], ["Hg", "2a", 0.4423, 0, 0.477], ["Ge", "2a", 0.9406, 0, 0.4612], ["Te", "2a", 0.3139, 0, 0.7557], ["S", "2a", 0.8216, 0, 0.6726], ["S", "4b", 0.3535, 0.2756, 0.2332]], "relaxed_in": "r²SCAN+rVV10", "starting_structure": "a calculated one from the Open Quantum Materials Database"}, "values": {"host_band_gap_eV": 0.8, "stable_charges": [2, 0], "further_charges_may_be_stable": true, "transition_levels": [{"charges": "+2/0", "above_valence_band_eV": 0.2, "below_conduction_band_eV": 0.6}]}, "ground_state": {"method": "r²SCAN+rVV10", "program": "our DFT code", "energy_above_hull_meV_per_atom": 41, "magnetic_order": "none"}, "notes_on_the_results": {"notes": ["Charges from +2 to 0 were calculated, in a supercell of 48 atoms whose images lie 10.8 Å apart. There, at one mean-value k-point, away from Γ, VASP relaxed eight defect structures with PBEsol, and then, with r²SCAN+rVV10, the best at each charge that the defect held. A relaxation stops, often at its first step in the second functional, once it is predicted to gain under 4 meV more in the first or 8 meV in the second, and that gain is counted. One that runs out of steps may have up to 50 meV left. The size correction (after Kumagai and Oba) uses a static permittivity taken as 10.9 to 16.6 by axis. In our DFT code's perturbation theory with r²SCAN a polar vibration is too near zero in frequency to fix the permittivity, and that vibration is taken as real and very soft. That functional gives this crystal a direct gap of only 0.34 eV, so the permittivity is a rough one, from a coarse k-mesh that avoids the points of high symmetry. Of two sites it is on the one that is lowest at a charge of +2, by 0.25 eV in PBEsol. Its other charges were started only there, and on another site its levels may differ.", "As the Fermi level rises through the gap, the defect's charge goes from +2 to 0. (+2/0) lies 0.20 eV above the valence-band top and 0.60 eV below the conduction-band bottom. It takes more than one electron at once (negative U), and there the charge +1 lies 0.35 eV higher. No negative state was found to be stable in the gap.", "Counting from the valence-band top, the study from r²SCAN+rVV10's energies, in the same gap, has (+2/0) at 0.17 eV.", "At a charge of +2, one Ge atom nearby moves 1.0 Å away from the site, and then has 2 S at 2.19 Å and 1 Te at 2.54 Å. At a charge of 0, its nearest Ge (at first 2.25 Å away) moves about 0.5 Å inwards, its 2 nearest Ag (at first 2.50 to 2.56 Å away) move by 0.4 to 0.9 Å outwards, and its nearest Hg (at first 2.63 Å away) moves about 0.65 Å outwards.", "No run was made at a negative charge, since the search stops where PBEsol shows no level of the defect's own for more electrons, so such a state isn't ruled out. That near the valence-band top, and at so high a charge, (+2/0) may not lie in the gap at all, given the error of the correction for the cell's size."]}, "run_times": {"this_property": ["Our DFT code, r²SCAN single point, 2 runs (8 atoms): 12 s (60 k-points) and 14 s (200 k-points) on 4 vCPUs.", "Our DFT code, r²SCAN single point with band energies (8 atoms, 128 k-points, bands at 173 k-points): 14 s on 16 vCPUs (AMD EPYC).", "Our DFT code, r²SCAN single point with band energies (8 atoms, 128 k-points, bands at 31 k-points): 16 s on 4 vCPUs (Intel Xeon 6975P-C).", "Our DFT code, HSE06 single point with band energies, 2 runs (8 atoms, 75 k-points): 67 s (bands at 5 k-points) and 78 s (bands at 4 k-points) on 16 vCPUs (AMD EPYC).", "Our DFT code, HSE06 single point (8 atoms, 75 k-points): 67 s on 16 vCPUs (AMD EPYC).", "Our DFT code, r²SCAN single point with band energies (8 atoms, 100 k-points, bands at 4 k-points): 12 s on 4 vCPUs (Intel Xeon).", "Our DFT code, r²SCAN DFPT permittivity and Born charges with their ground state (8 atoms, 45 k-points): 13 min on 4 vCPUs (Intel Xeon Platinum 8259CL).", "Our DFT code, r²SCAN DFPT Γ-point phonons with their ground state (8 atoms, 45 k-points): 52 min on 4 vCPUs (Intel Xeon).", "pydefect, finite-size charge corrections, 14 runs: 2 to 4 s each on 4 vCPUs, summing to 31 s.", "Its runs, timed or not, include those on the perfect crystal, and the semilocal search for the defect's structures."]}}